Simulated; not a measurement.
{"formula": "Tl2CaF4", "space_group": "I4/mmm", "property": "band gap", "method": {"name": "HSE06, without phonons or spin–orbit coupling, but for the values that name the coupling", "program": "dft", "known_error": "In our tests on ten halides of Tl or Pb, HSE06 without spin–orbit coupling missed the measured gap by 0.3 eV on average, either way."}, "notes": ["HSE06's band edges were sought on its k-mesh, at points where the ground state's bands lie at or near their edges, and where its own levels pointed to a narrower gap. So a place that symmetry doesn't fix is usually taken from those bands, and is only rough.", "The change that spin–orbit coupling makes to the gap is from HSE06 made self-consistent with it.", "In our tests on five halides of Tl or Pb, HSE06's gap with the coupling was 0.4 to 1.0 eV narrower than the measured one.", "Coordinates of k are in the reciprocal axes of the conventional cell."], "structure": {"cell": {"a": 4.421, "c": 13.791}, "sites": [["Tl", "4e", 0, 0, 0.3491], ["Ca", "2a", 0, 0, 0], ["F", "4c", 0, 0.5, 0], ["F", "4e", 0, 0, 0.1634]], "relaxed_in": "r²SCAN", "starting_structure": "a calculated one from the Open Quantum Materials Database"}, "values": {"band_gap_eV": 5.02, "gap_type": "indirect", "valence_top_at": "near k = (0.4, 0, 0)", "conduction_bottom_at": "near k = (0.53, 0, 0.08)", "least_direct_gap_eV": 5.09, "least_direct_gap_at": "near k = (0.5, 0, 0)", "band_gap_with_spin_orbit_eV": 4.83, "least_direct_gap_with_spin_orbit_eV": 4.89}, "ground_state": {"method": "r²SCAN", "program": "dft", "energy_above_hull_meV_per_atom": 61, "band_gap_eV": 4.3, "band_gap_with_spin_orbit_eV": 4.09, "magnetic_order": "none"}, "notes_on_the_results": {"notes": ["At their nearest, the two edges' k-points lie 0.19 Å⁻¹ apart."]}, "run_times": {"this_property": ["HSE06 single point with band energies, 2 runs (7 atoms): 5 s (32 k-points, bands at 3 k-points) and 6 s (75 k-points, bands at 6 k-points) on 16 vCPUs (AMD EPYC).", "HSE06+SOC single point with band energies (7 atoms, 32 k-points, bands at 3 k-points): 61 s on 16 vCPUs (Intel Xeon).", "Together these used 19 vCPU-minutes."]}}